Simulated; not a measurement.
{"formula": "MoNi3Pt12", "space_group": "P4/mmm", "property": "magnetic ground state among collinear orders", "method": {"name": "r²SCAN", "program": "dft", "known_error": "On metals of V to Ni other than oxides and halides in our tests, it told rightly whether a magnet has a net moment or is an antiferromagnet in 82 of 96, made strong magnets' net moments 14% too large on average, and gave moments to 13 of 22 that have no magnetic order. Its competing phases and elements may have used any of our builds. Put on one zero, their energies agreed within 0.13 meV per atom in nine of ten, but about one magnetic run in fifty ended in another state."}, "notes": ["The moments are spins alone, and a site's is that within a sphere whose radius is about 0.4 of its atom's shortest bond.", "A label such as Ni1 counts that element's sites, in the structure's order.", "The values with spin–orbit coupling rest on a further run, with no atom moved and the spins started along c. All the others leave it out.", "Plain r²SCAN's moments in the antiferromagnetic metals that we tested were about right where the measured ones are large, but 1 to 2 μB too high where those are about 2 μB or less. Plain r²SCAN also gives moments, small or large, to many metals that have no magnetic order."], "caution": "Some of these results are doubtful; see the notes after them.", "values": {"magnetic_order": "antiferromagnetic", "kind_of_order_is_decided_in_this_method": true, "net_moment_μB_per_formula_unit": 0.0, "site_moments_μB": {"Mo": [0.37, -0.37], "Ni1": [1.12, -1.12], "Ni2": [1.01, -1.01]}, "with_spin_orbit": {"sizes_of_spin_moments_μB": {"Mo": 0.36, "Ni": {"from": 0.97, "to": 1.09}}}, "without_it_on_the_same_k_points": {"sizes_of_spin_moments_μB": {"Mo": 0.4, "Ni": {"from": 1.01, "to": 1.13}}}, "list_of_orders": [{"order": "the ground state's order (spins opposed in all of the Ni1–Ni2 pairs at 3.79 Å, all of the Mo–Mo pairs at 3.88 Å, all of the Ni1–Ni1 pairs at 3.88 Å and none of the Mo–Ni2 pairs at 3.94 Å)", "energy_meV_per_magnetic_atom": -15.3}, {"order": "spins opposed in none of the Ni1–Ni2 pairs at 3.79 Å and half of the Ni1–Ni1 pairs at 3.88 Å (0.1 μB on Mo)", "energy_meV_per_magnetic_atom": -2.4}, {"order": "spins opposed in none of the Ni1–Ni2 pairs at 3.79 Å and half of the Ni1–Ni1 pairs at 3.88 Å (no moment on Mo)", "energy_meV_per_magnetic_atom": -2.4}, {"order": "parallel spins", "energy_meV_per_magnetic_atom": 0}]}, "structure": {"cell": {"a": 3.881, "c": 15.433}, "sites": [["Mo", "1a", 0, 0, 0], ["Ni", "1b", 0, 0, 0.5], ["Ni", "2g", 0, 0, 0.2542], ["Pt", "1c", 0.5, 0.5, 0], ["Pt", "1d", 0.5, 0.5, 0.5], ["Pt", "2h", 0.5, 0.5, 0.2522], ["Pt", "4i", 0, 0.5, 0.1263], ["Pt", "4i", 0, 0.5, 0.3767]], "relaxed_in": "r²SCAN", "starting_structure": "a calculated one from the Alexandria database"}, "ground_state": {"method": "r²SCAN", "program": "dft", "energy_above_hull_meV_per_atom": 31}, "notes_on_the_results": {"notes": ["By their coarse meshes of k-points, the list's energies can be several meV off.", "Spins are opposed in all of the Ni1–Ni2 pairs at 3.79 Å and in all of the Ni1–Ni1 pairs at 3.88 Å.", "This is the lowest state found from 14 collinear starts. The list's distances and energies, per Ni, are from rougher runs with fewer k-points, on the structure relaxed from parallel spins. With the two compared states relaxed and with the full k-points, this state lies 18.3 meV per Ni below parallel spins. The list leaves out further states, from −1.2 up."]}}